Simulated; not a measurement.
{"formula": "Au4In3Sn3", "space_group": "P3m1", "property": "optical response and colour of a metal", "method": {"name": "r²SCAN", "program": "dft", "known_error": "In our tests on 21 metals, its reflectance near 633 nm missed the measured one by 4 percentage points in the median, but by 19 to 28 in copper, TiN and AuAl₂, and in an earlier test by 38 in VN."}, "notes": ["The spectrum is that of independent particles, without local fields or spin–orbit coupling. The free electrons' damping isn't calculated, but taken as 0.1 eV. The transitions between bands are smeared by 0.1 eV, and their lifetimes, which would smooth peaks and dips, are left out.", "A reflectance is a flat surface's at normal incidence, and the colour is that of its mirror reflection in daylight. They and ε are means over polarisations. The film is free-standing and has that mean ε, and the sunlight is AM1.5G. The sphere is far smaller than the wavelength, and a value for a range is a mean over photon energy.", "r²SCAN puts the filled d bands of Au too high, so any transitions from them begin too low, in a true metal by some tenths of an eV.", "The lowest plasmon is taken as the first energy at which ε₁ rises through zero with an ε₂ under 2, or under 5 if that zero is sharp. The strongest peak of energy loss can lie far higher. Over 8 eV ε₁ often grazes zero, so the plasmon can be many eV wide, and another zero could have counted. Its energy hasn't been tested against measurement."], "structure": {"cell": {"a": 4.526, "c": 13.309}, "sites": [["Au", "1a", 0, 0, 0], ["Au", "1a", 0, 0, 0.2146], ["Au", "1b", "1/3", "2/3", 0.5003], ["Au", "1b", "1/3", "2/3", 0.7129], ["In", "1a", 0, 0, 0.43], ["In", "1a", 0, 0, 0.7864], ["In", "1b", "1/3", "2/3", 0.9256], ["Sn", "1b", "1/3", "2/3", 0.2875], ["Sn", "1c", "2/3", "1/3", 0.0989], ["Sn", "1c", "2/3", "1/3", 0.6087]], "relaxed_in": "r²SCAN", "starting_structure": "a calculated one from the Alexandria database"}, "values": {"unscreened_plasma_energy_of_free_electrons_eV": 5.57, "least_unscreened_plasma_energy_over_polarisations_eV": 4.34, "polarisation_of_plasmon_and_onset": "across c", "lowest_plasmon_eV": 11.97, "interband_onset_eV": null, "reflectance_percent": {"450 nm": 74, "550 nm": 77, "633 nm": 78, "650 nm": 78}, "permittivity_at_633_nm": {"ε1": -26, "ε2": 26}, "interband_ε2": {"0.5 eV": 111, "0.75 eV": 59, "1 eV": 46, "1.25 eV": 54, "1.5 eV": 42, "2 eV": 24, "3 eV": 9.2, "5 eV": 4.1}, "plasmonic_quality_−ε1/ε2_at_633_nm": 1.0, "colour_CIELAB": {"L*": 90, "a*": 1, "b*": 2, "C*": 2}, "sunlight_absorbed_by_an_opaque_piece_percent": 23, "daylight_through_a_10_nm_film_percent": 17, "width_of_hyperbolic_range_eV": 0.0, "absorption_of_a_small_sphere_in_water_um2_per_um3": {"400 to 700 nm": 10, "700 to 1350 nm": 2.5}, "mean_interband_ε2_from_800_to_2500_nm": 57}, "ground_state": {"method": "r²SCAN", "program": "dft", "energy_above_hull_meV_per_atom": 10, "magnetic_order": "none"}, "notes_on_the_results": {"notes": ["The free electrons' plasma energy is 5.57 eV (6.1 across c and 4.3 along c). The plasmon is given for light polarised across c, where the crystal conducts best. With the transitions between bands, the lowest plasmon lies at 11.97 eV, where that polarisation's ε₁ rises through zero and ε₂, with the free electrons' part, is 1.1.", "For light polarised across c, the ε₂ of the transitions between bands is already over 1 at 0.3 eV, the lowest energy that is looked at, so no onset is given. A clear window, in which it stays under 1 just above the plasmon, is looked for only where the plasmon lies under 5 eV.", "At 633 nm, depending on the polarisation, it reflects 80% across c and 76% along c, a contrast of 4 points.", "Between 0.5 and 5 eV, a small sphere of it in water absorbs with its most prominent peak at 4.12 eV, where its cross-section for each volume is 90 μm² per μm³ and ε is −3.6 + 4.2i for the polarisation that absorbs most. By 5 eV that cross-section has risen further, to 130. The sphere's plasmon needs ε₁ near −3.5 and a small ε₂.", "From 0.96 eV to 1.23 eV, ε₁ is negative for one polarisation and positive for another. But to count as hyperbolic it has to be larger in size than ε₂ in both, and no such range is 0.05 eV wide. Within that stretch it comes nearest at 1.12 eV, where ε is −28 + 49i across c and 7.4 + 60i along c."]}, "run_times": {"this_property": ["r²SCAN single point with independent-particle optics (10 atoms, 400 k-points, 147 bands, k·p interpolation between the k-points): 2.8 min on 4 vCPUs (AMD EPYC)."]}}